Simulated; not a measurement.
{"formula": "K5RhO4", "space_group": "Pmmn", "property": "Bader charges", "method": {"name": "r²SCAN, with Bader's analysis of the density", "program": "our DFT code", "known_error": "In our tests on over 100 crystals, our DFT code's and VASP's mean charges of an element differed by 0.01 e in the median, and by about 0.3 e at most, in perchlorates, where our DFT code's match a calculation with all the electrons."}, "notes": ["Sites are numbered by element in the order of the structure's list, and are given only where an element's atoms differ by 0.05 e or more.", "A Bader charge is not an oxidation state: in a salt it's usually smaller, and in an alloy it also counts how the atoms share the space.", "Our own script averages the atoms' charges, and gives any maximum of the density on a bond between two like atoms of a non-metal or metalloid to those atoms.", "The remaining notes are on the crystal's structure and ground state.", "r²SCAN can choose the wrong magnetic order, or give one to a crystal that really has none."], "caution": "The crystal's structure or ground state is in some doubt; see the notes after the results.", "values": {"mean_charges_e": {"K": 0.8, "Rh": 0.98, "O": -1.24}, "charges_of_unlike_sites_e": {"O1": -1.3, "O2": -1.18}, "mean_basin_volumes_Å3": {"K": 18.3, "Rh": 17.0, "O": 17.5}}, "structure": {"origin_choice": 2, "cell": {"a": 8.715, "b": 9.009, "c": 4.557}, "sites": [["K", "2a", 0.25, 0.25, 0.0221], ["K", "8g", 0.0715, 0.5654, 0.7426], ["Rh", "2b", 0.25, 0.75, 0.2385], ["O", "4e", 0.25, 0.5212, 0.2344], ["O", "4f", 0.5305, 0.25, 0.7679]], "relaxed_in": "r²SCAN", "starting_structure": "a calculated one from the Alexandria database"}, "ground_state": {"method": "r²SCAN", "program": "our DFT code", "energy_above_hull_meV_per_atom": 23, "magnetic_order": "antiferromagnetic"}, "notes_on_the_results": {"notes": ["The remaining notes are on the crystal's structure and ground state.", "Without a U, the gap in r²SCAN of a compound with moments on an open d shell can be several times too narrow.", "The ground state leaves out spin–orbit coupling, which is strong on Rh, and can change or remove the moments, and with them the order and any gap."]}, "run_times": {"this_property": ["Our DFT code, r²SCAN single point with Bader charges (40 atoms, 64 k-points, spin-polarised): 61 s on 16 vCPUs (Intel Xeon)."]}}